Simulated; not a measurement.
{"formula": "SrNi5Si3", "space_group": "Cmcm", "property": "Bader charges", "method": {"name": "r²SCAN, with Bader's analysis of the density", "program": "our DFT code", "known_error": "In our tests on over 100 crystals, our DFT code's and VASP's mean charges of an element differed by 0.01 e in the median, and by about 0.3 e at most, in perchlorates, where our DFT code's match a calculation with all the electrons."}, "notes": ["Sites are numbered by element in the order of the structure's list, and are given only where an element's atoms differ by 0.05 e or more.", "A Bader charge is not an oxidation state: in a salt it's usually smaller, and in an alloy it also counts how the atoms share the space.", "Our own script averages the atoms' charges, and gives any maximum of the density on a bond between two like atoms of a non-metal or metalloid to those atoms.", "Electrons between the atoms, as in an electride, count as an atom's unless the density has a maximum there."], "values": {"mean_charges_e": {"Sr": 1.38, "Ni": -0.4, "Si": 0.21}, "charges_of_unlike_sites_e": {"Ni1": -0.28, "Ni2": -0.37, "Ni3": -0.49, "Si1": 0.1, "Si2": 0.26}, "mean_basin_volumes_Å3": {"Sr": 17.3, "Ni": 13.3, "Si": 14.1}}, "structure": {"cell": {"a": 3.685, "b": 11.748, "c": 11.66}, "sites": [["Sr", "4c", 0, 0.1658, 0.25], ["Ni", "4a", 0, 0, 0], ["Ni", "8f", 0, 0.195, 0.5635], ["Ni", "8f", 0, 0.4483, 0.1447], ["Si", "4c", 0, 0.8941, 0.25], ["Si", "8f", 0, 0.383, 0.5355]], "relaxed_in": "r²SCAN", "starting_structure": "a calculated one from the Alexandria database"}, "ground_state": {"method": "r²SCAN", "program": "our DFT code", "energy_above_hull_meV_per_atom": 0, "magnetic_order": "none"}, "run_times": {"this_property": ["Our DFT code, r²SCAN single point with Bader charges (18 atoms, 324 k-points): 39 s on 16 vCPUs (AMD EPYC)."]}}